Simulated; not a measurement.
{"formula": "Na2ScPaTe4", "space_group": "P2/m", "property": "band gap", "method": {"name": "HSE06, without phonons or spin–orbit coupling", "program": "dft", "known_error": "In our tests HSE06 left no gap in two magnets that are measured to have one of about 1 eV or more."}, "notes": ["The calculation keeps the crystal's symmetry, so it could miss a gap that needs orbitals or charges to order, or atoms to pair.", "The remaining notes are on the crystal's structure and ground state.", "Few compounds of Pa have been made, so a missing competing phase is likelier than usual.", "A partly filled 5f shell has several states in r²SCAN, and a calculation can end in one that is up to 0.1 eV per atom above the lowest, with another gap and another ranking of the magnetic orders. In our tests, r²SCAN's volumes for metals with moments on uranium, plutonium or americium ran from 6% too small to 15% too large.", "The ground state's moments on protactinium are the spins alone, without the orbital moments that spin–orbit coupling brings. The real moments on protactinium, and their order, may be quite different, and in many such metals they vanish.", "DFT can miss strong correlation in the 5f bands of protactinium, so the real states at the Fermi level may be quite different.", "r²SCAN+rVV10 can give a metal moments that are too large, or that the real one lacks, and can choose the wrong order."], "caution": "Some of these results are doubtful; see the notes after them.", "structure": {"cell": {"a": 7.491, "b": 4.253, "c": 7.922, "beta": 107.75}, "sites": [["Na", "1a", 0, 0, 0], ["Na", "1e", 0.5, 0.5, 0], ["Sc", "1f", 0, 0.5, 0.5], ["Pa", "1g", 0.5, 0, 0.5], ["Te", "2m", 0.2306, 0, 0.7284], ["Te", "2n", 0.2403, 0.5, 0.2605]], "relaxed_in": "r²SCAN+rVV10", "starting_structure": "a calculated one from the Alexandria database"}, "values": {"band_gap_eV": 0.0}, "ground_state": {"method": "r²SCAN+rVV10", "program": "dft", "energy_above_hull_meV_per_atom": 23, "band_gap_eV": 0.0, "band_gap_with_spin_orbit_eV": 0.0, "magnetic_order": "antiferromagnetic"}, "notes_on_the_results": {"notes": ["HSE06's state is the lower of two that were found with the d or f orbitals filled differently, by 15 meV per atom.", "The remaining notes are on the crystal's structure and ground state.", "Spin–orbit coupling takes the ground state's density of states at the Fermi level from 0.32 to 0.40 per eV per atom."]}, "run_times": {"this_property": ["HSE06 single point with band energies, 2 runs (16 atoms, 40 k-points, bands at 10 k-points, spin-polarised): 15 to 59 min each on 32 vCPUs (AMD EPYC).", "PBEsol+U single point, 4 runs (16 atoms, 6 k-points, spin-polarised): 16 to 96 s each on 4 vCPUs (Intel Xeon), summing to 3.4 min.", "PBEsol+U search for the lowest filling of the orbitals (16 atoms, 6 k-points, spin-polarised, light settings): 35 s on 4 vCPUs (Intel Xeon).", "Together these used 40 vCPU-hours."]}}